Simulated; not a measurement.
{"formula": "Co4MnS8", "space_group": "C2/m", "property": "magnetic ordering temperature, exchange couplings and magnons", "method": {"name": "r²SCAN linear response, with a classical Monte Carlo", "program": "The DFT code and UppASD 6.0.2"}, "notes": ["The spins are turned slightly, with all the electrons free to relax, and the energy is mapped on E = −Σ J e·e over pairs of unit vectors, so a positive J favours parallel spins.", "The Curie–Weiss temperature is much rougher than an ordering temperature, and can have the wrong sign where couplings compete.", "A coupling's neighbours are the number of such pairs that an atom of its first site has, on average.", "The remaining notes are on the crystal's structure and ground state.", "Without a U, r²SCAN can turn an insulating sulfide or selenide with moments into a metal, as r²SCAN did GaV₄S₈ in our tests, though most such metals had no gap in HSE06 either.", "r²SCAN can give a metal moments that are too large, or that the real one lacks, and can choose the wrong order."], "structure": {"cell": {"a": 10.463, "b": 6.701, "c": 7.741, "beta": 131.69}, "sites": [["Co", "4g", 0, 0.2632, 0], ["Co", "4i", 0.2646, 0, 0.5073], ["Mn", "2c", 0, 0, 0.5], ["S", "4i", 0.0222, 0, 0.8284], ["S", "4i", 0.4674, 0, 0.1654], ["S", "8j", 0.2228, 0.2457, 0.6696]], "relaxed_in": "r²SCAN", "starting_structure": "a calculated one from the Alexandria database"}, "values": {"curie_temperature_K": 157, "mean_field_temperature_K": 184, "curie_weiss_temperature_K": 184, "model_keeps_the_order": true, "magnon_bandwidth_meV": 47, "spin_wave_stiffness_meV_Å2": 300, "exchange_stiffness_pJ_per_m": 2.0, "mean_spins_with_what_they_induce_μB": {"Mn": 3.3}, "chief_couplings": [{"pair": "Mn–Mn", "distance_Å": 6.21, "neighbours": 4, "J_meV": 2.6}, {"pair": "Mn–Mn", "distance_Å": 6.68, "neighbours": 4, "J_meV": 0.62}, {"pair": "Mn–Mn", "distance_Å": 6.7, "neighbours": 2, "J_meV": 1.91}, {"pair": "Mn–Mn", "distance_Å": 7.74, "neighbours": 2, "J_meV": 5.86}, {"pair": "Mn–Mn", "distance_Å": 7.85, "neighbours": 2, "J_meV": 4.85}, {"pair": "Mn–Mn", "distance_Å": 10.24, "neighbours": 4, "J_meV": 1.87}, {"pair": "Mn–Mn", "distance_Å": 10.46, "neighbours": 2, "J_meV": -0.65}]}, "ground_state": {"method": "r²SCAN", "program": "dft", "energy_above_hull_meV_per_atom": 57, "magnetic_order": "ferromagnetic"}, "notes_on_the_results": {"notes": ["In this calculation it is a metal.", "All of one atom's couplings add up to: Mn +47.6 meV. The model fades them out between 12 and 24 Å, and each sum is of the faded ones, though the chief couplings are given whole.", "In the model this order is stable against every small turn, so no spiral, canting or other order lies lower.", "The magnons are from linear spin-wave theory without anisotropy. Their stiffness is the geometric mean of three principal values that run from 170 to 480 meV Å². The higher magnons would be broadened by the electrons' spin flips.", "The response is on a k-mesh of 448 points, with a smearing of 0.1 eV.", "A metal's distant couplings converge slowly. In our test on 142 metals of up to 16 atoms, by the force theorem, a k-mesh 1.5 times as fine, with the couplings faded out by 36 Å, changed the mean-field temperature by a median 1%. It changed those stiffnesses and magnon speeds that we would give as values by a median 3%, and one in ten by over 14%, and it reversed the order's stability against small turns in 9 of the metals."]}, "run_times": {"this_property": ["r²SCAN single point (13 atoms, 72 k-points, spin-polarised, light settings): 12 s on 4 vCPUs (AMD EPYC).", "r²SCAN single point with exchange couplings (13 atoms, 448 k-points, spin-polarised): 10 min on 8 vCPUs (Intel Xeon).", "UppASD, classical Heisenberg Monte Carlo temperature scan with the model's ground state and spin waves (1 spin and 140 couplings per cell, supercells of some thousands of spins): 3.0 min on 2 vCPUs (AMD EPYC).", "Together these used 89 vCPU-minutes."]}}